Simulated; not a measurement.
{"formula": "AgMgVO4", "space_group": "Pnma", "property": "point defect", "of": {"defect": "N on O's site", "site": ["O", "8d", 0.1144, 0.5516, 0.6833]}, "method": {"name": "r²SCAN supercell at one k-point, searched from several starting structures in PBEsol, corrected for its size, and set against HSE06's band edges", "program": "VASP 6.6.1, with our DFT code for the band edges and the permittivity, and pydefect 0.10.1 for the correction", "known_error": "Twenty-four acceptors' levels were 0.26 eV from measured ones on average, and mostly too deep; formation energies were 0.5 eV off for Schottky and Frenkel pairs, nearly all in halides, and a like calculation of neutral oxygen vacancies was 0.8 eV off."}, "notes": ["Charges from +1 to −1 were calculated, in a supercell of 112 atoms whose images lie 11.6 Å apart. There, at one mean-value k-point, away from Γ, VASP relaxed twelve defect structures with PBEsol, and then, with r²SCAN, the best at each charge that the defect held. A relaxation stops, often at its first step in the second functional, once it is predicted to gain under 4 meV more in the first or 8 meV in the second, and that gain is counted. One that runs out of steps may have up to 50 meV left. The size correction (after Kumagai and Oba) uses a static permittivity of 13 to 30 by axis. Of three sites it is on the one that is lowest at a charge of −1, by 0.16 and 0.16 eV in PBEsol. Its other charges were started only there, and on another site its levels may differ.", "Each charge's spin was chosen at a k-point that splits degenerate levels, and in PBEsol unless another came close there, so a higher one may be the true one. Only the nearest neighbours are listed, so longer bonds may be left out. In such a compound of V, HSE06's gap may be too wide as well as too narrow, and the levels' depths err with it. The edges' error also passes into the formation energies of charged states, and of those with a shallow or localised carrier.", "The remaining notes are on the crystal's structure and ground state.", "r²SCAN puts Cu's and Ag's filled d levels too high, so such a compound's gap is typically 0.8 to 1.5 eV too narrow, and can close."], "caution": "Some of these results are doubtful; see the notes after them.", "structure": {"cell": {"a": 9.408, "b": 6.705, "c": 5.315}, "sites": [["Ag", "4c", 0.1507, 0.25, 0.4973], ["Mg", "4a", 0, 0, 0], ["V", "4c", 0.3218, 0.25, 0.023], ["O", "4c", 0.1348, 0.25, 0.0584], ["O", "4c", 0.3841, 0.25, 0.7141], ["O", "8d", 0.1144, 0.5516, 0.6833]], "relaxed_in": "r²SCAN", "starting_structure": "a calculated one from the Materials Project"}, "values": {"host_band_gap_eV": 3.82, "stable_charges": null, "transition_levels": [{"charges": "+1/0", "above_valence_band_eV": null, "below_conduction_band_eV": null}, {"charges": "0/-1", "above_valence_band_eV": null, "below_conduction_band_eV": null}], "formation_energy_with_fermi_level_at_valence_band_top_eV": {"+1": null, "0": null, "-1": 6.23}, "formation_energy_with_fermi_level_in_mid_gap_eV": 4.32, "growth_for_these_energies": {"chemical_potentials_from_elements_at_0_K_eV": {"N": -1.03, "O": -0.74}, "in_equilibrium_with": ["the phases into which the crystal would decompose, in its place", "elemental Ag", "N₂ gas at 1000 K and 1 bar", "solid Ag₃VO₄ from the Materials Project", "solid Mg₃V₂O₈ from the Materials Project", "solid Mg₂V₂O₇ from the Materials Project"]}, "unpaired_electrons": {"+1": null, "0": 1, "-1": 0}}, "ground_state": {"method": "r²SCAN", "program": "our DFT code", "energy_above_hull_meV_per_atom": 11, "magnetic_order": "none"}, "notes_on_the_results": {"notes": ["Aligned by the mean electrostatic potential, HSE06's valence-band top lies 0.80 eV below r²SCAN's, and its conduction-band bottom 0.44 eV above r²SCAN's, whose gap is 2.58 eV with the supercell's settings. Unless it is said below, a deep level stays put while those edges move, so its depth changes by that edge's shift.", "At a charge of −1, it has 1 V at 1.68 Å and 1 Mg at 2.06 Å, where O had 1 V at 1.69 Å and 1 Mg at 2.03 Å. At a charge of 0, with one unpaired electron and 51% of the atoms' spin on one N and one Ag, it has 1 V at 1.74 Å and 1 Mg at 2.10 Å, where O had 1 V at 1.69 Å and 1 Mg at 2.03 Å, and lies 0.3 Å off the site. At a charge of +1, with two unpaired electrons and 43% of the atoms' spin on one N and one Ag, it has 1 V at 1.79 Å, 1 Ag at 2.10 Å and 1 Mg at 2.14 Å, where O had 1 V at 1.69 Å, 1 Mg at 2.03 Å and 1 Ag at 2.28 Å, and lies 0.3 Å off the site.", "By these energies the crystal can't form from O₂ at 1000 K and 1 bar (−1.10 eV for O), so, of the growths that its competing phases allow, the one that needs the least of that gas is taken, whether or not it is the best. These energies put the crystal 11 meV per atom above its competing phases of other formulas, which is within the functional's error, so it is taken as level with them, which narrows the chemical potentials' range or fixes them.", "The following capture's numbers are only for information, and aren't settled, since the energy of one of its two charges isn't. At a charge of 0 the defect can capture an electron from the conduction-band bottom, which frees 2.40 eV. The atoms then move, by 3.6 amu^½ Å in mass-weighted distance, and give 0.64 eV to phonons, so the emission peaks at 1.76 eV. Of that relaxation, 0.28 eV is the correction for the cell's size, mostly for the ions' polarisation beyond it. The motion and its forces are only those within the cell. By the forces that set off that motion, the phonons' mean energy is 67 meV. That makes the band 0.49 eV wide at half its height in the cold, and 0.52 eV at 300 K. The classical barrier to capture and the Huang–Rhys factor are too sensitive to the small forces that were left on the initial structure to be given. Any error in HSE06's gap passes into these energies. Stiff modes rule the phonons' mean energy, and far softer ones the atoms' motion, so a Huang–Rhys factor made from that energy couldn't be trusted. The electron is taken from its band's edge, though by this method it first traps itself in this crystal, by 0.63 eV, which would lower the zero-phonon line by as much. In our tests in GaN, this method's emission peaks were 0.15 to 0.9 eV too low.", "This method gives each carrier all of its band edge's move from r²SCAN to HSE06, or none of it, though a carrier may really take a part. Carriers that several atoms near the defect share are given none, which may leave the calculated state too low at a charge of +1 and 0. So the energy at a charge of +1 or 0 turns on that, and isn't settled. That leaves the list of stable charges and the levels (+1/0) and (0/−1) unsettled.", "With two or more holes, this defect may have a lower structure than the search found, since the atoms around it can then bond or move in more ways than were tried. So the values that this is likeliest to change aren't given, and the others are for the structures that were found."]}, "run_times": {"this_property": ["Our DFT code, r²SCAN single point (28 atoms, 36 k-points): 16 s on 4 vCPUs (AMD EPYC).", "Our DFT code, HSE06 single point with band energies (28 atoms, 32 k-points, bands at 3 k-points): 2.3 min on 16 vCPUs (AMD EPYC).", "Our DFT code, r²SCAN single point with band energies (28 atoms, 64 k-points, bands at 4 k-points): 22 s on 4 vCPUs (AMD EPYC).", "Our DFT code, r²SCAN DFPT Γ-point phonons, permittivity and Born charges with their ground state (28 atoms, 48 k-points, further k-points of its own for the field's response): 2.2 min on 16 vCPUs (AMD EPYC).", "pydefect, finite-size charge corrections, 20 runs: 2 to 6 s each on 4 vCPUs (AMD EPYC), summing to 62 s.", "Its runs, timed or not, include those on the perfect crystal, and any on an element, but not those behind its hull of competing phases."]}}